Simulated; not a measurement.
{"formula": "Tb3WO6(BO3)", "space_group": "P6_3", "property": "point defect", "of": {"defect": "Tb vacancy"}, "method": {"name": "HSE06 supercell at one k-point, with the atoms held where r²SCAN left them after a search in PBEsol, and corrected for its size", "program": "VASP 6.6.1, with our DFT code for the band gap and the permittivities, and pydefect 0.10.1 for the correction", "known_error": "This sort of defect wasn't checked systematically, but donors' levels deeper than 0.1 eV were 0.3 eV from measured ones on average, and anion vacancies' 0.5 eV; it binds localised holes less deeply than our study in r²SCAN, by up to 2 eV in the widest gaps."}, "notes": ["Charges from +3 to −3 were calculated, in a supercell of 84 atoms whose images lie 10.0 Å apart. There, at one mean-value k-point, away from Γ, VASP relaxed 79 defect structures with PBEsol, and then, with r²SCAN, the best at each charge that the defect held. A relaxation stops, often at its first step in the second functional, once it is predicted to gain under 4 meV more in the first or 8 meV in the second, and that gain is counted. One that runs out of steps may have up to 50 meV left. The size correction (after Kumagai and Oba) uses a static permittivity of 14.2 to 15.8 by axis.", "At a charge of −1 or above, the vacancy's holes can bond the anions around it in many ways. So further starting structures brought those anions together, or moved one towards the empty site. The most promising new structures, if any, were also relaxed in r²SCAN, and count where it finds them clearly lower. A still lower one isn't ruled out. A real Tb ion may take a hole itself, and turn tetravalent, so a state or level that has holes on other atoms may not be real.", "Only the nearest neighbours are listed, so longer bonds may be left out.", "The remaining notes are on the crystal's structure and ground state.", "Tb is calculated as trivalent, with its 4f electrons held in the core, so their moment and levels are left out. Its PAW file is pslibrary's, regenerated with an added f projector that was set by agreement with VASP.", "Tb's filled 4f level can really lie above the anions' bands, and narrow the gap greatly.", "The gap in r²SCAN is usually too narrow, unless a real 4f level lies inside it.", "The ground state's values with spin–orbit coupling are our DFT code's without it, plus the changes that VASP finds in r²SCAN, since our DFT code can't add it with our PAW files that hold 4f electrons in the core."], "caution": "Some of these results are doubtful; see the notes after them.", "structure": {"cell": {"a": 8.478, "c": 5.363}, "sites": [["Tb", "6c", 0.0833, 0.358, 0], ["W", "2b", "1/3", "2/3", 0.458], ["B", "2a", 0, 0, 0.3368], ["O", "6c", 0.0523, 0.181, 0.3462], ["O", "6c", 0.1337, 0.619, 0.2245], ["O", "6c", 0.1977, 0.7315, 0.6653]], "relaxed_in": "r²SCAN", "starting_structure": "a calculated one from the Materials Project"}, "values": {"host_band_gap_eV": 4.86, "stable_charges": [2, 1, -1, -2, -3], "further_charges_may_be_stable": true, "transition_levels": [{"charges": "+2/+1", "above_valence_band_eV": 1.1, "below_conduction_band_eV": 3.76}, {"charges": "+1/-1", "above_valence_band_eV": 1.68, "below_conduction_band_eV": 3.18}, {"charges": "-1/-2", "above_valence_band_eV": 1.88, "below_conduction_band_eV": 2.98}, {"charges": "-2/-3", "above_valence_band_eV": 1.89, "below_conduction_band_eV": 2.97}]}, "ground_state": {"method": "r²SCAN", "program": "our DFT code", "energy_above_hull_meV_per_atom": 3, "magnetic_order_without_4f_moments": "none"}, "notes_on_the_results": {"notes": ["VASP then ran HSE06 on seven of the defect's structures and on the perfect cell, with the atoms held. Those are the states that were stable in r²SCAN or might become so, and the hybrid hasn't tested any other charge. The valence-band top is the perfect cell's highest level, moved by r²SCAN's step from its k-point to the true top, and the gap of 4.9 eV is HSE06's by our DFT code. These values leave out spin–orbit coupling, which narrows the ground state's gap by 0.06 eV. The 4f electrons of Tb are held in the core, so any band edge, level or trapping that they would bring is left out.", "As the Fermi level rises through the gap, the defect's charge goes from +2 to +1, then −1, then −2, then −3. (+2/+1) lies 1.10 eV above the valence-band top and 3.76 eV below the conduction-band bottom. (+1/−1) lies 1.68 eV above the valence-band top and 3.18 eV below the conduction-band bottom. It takes more than one electron at once (negative U), and there the charge 0 lies 0.15 eV higher. (−1/−2) lies 1.88 eV above the valence-band top and 2.98 eV below the conduction-band bottom. (−2/−3) lies 1.89 eV above the valence-band top and 2.97 eV below the conduction-band bottom.", "Counting from the valence-band top, the study from r²SCAN's energies, in the same gap, has (+2/+1) at 1.43 eV; (+1/−1) at 1.51 eV; (−1/−2) unsettled at 1.59 eV; (−2/−3) at 2.09 eV. That study's energy at a charge of −2 isn't plain r²SCAN's, whose self-interaction tends to spread a carrier. The trapped hole's energy is taken from its orbital, as calculated in the same structure without that carrier.", "At a charge of −3, its 8 nearest O (at first 2.26 to 2.60 Å away) move by up to 0.3 Å outwards. At a charge of −2, with one unpaired electron and 86% of the atoms' spin on two O, its 8 nearest O (at first 2.26 to 2.60 Å away) move by up to 0.3 Å outwards. At a charge of −1, one O atom nearby moves 1.6 Å, and then has 1 O at 1.49 Å. At a charge of +1, one O atom nearby moves 3.0 Å, into the empty site, and then has 2 O at 1.39 to 1.51 Å. At a charge of +2, with one unpaired electron and 70% of the atoms' spin on two O, one O atom nearby moves 3.0 Å, into the empty site, and then has 2 O at 1.30 to 1.54 Å, while one other O atom moves 1.9 Å towards the site.", "At a charge of +2, HSE06 leaves a force of 1.6 eV/Å, net of any in the perfect cell, on an atom, so that state might gain up to some tenths of an eV by relaxing. With self-interaction taken out, the study in r²SCAN traps a hole 2.09 eV from the valence-band top, at a charge of −2. Methods can differ by half an eV or more on such a carrier, even on one structure.", "The study in r²SCAN has these doubts, which the hybrid hasn't tested. With the Fermi level at the valence-band top, W on Tb's site and a distant vacancy of W together cost 5.1 eV less, so there this vacancy may turn into such a pair.", "The charge −2 is stable by only 0.01 eV, which is within this method's error, so it may not be stable at all. In such a compound of W, HSE06's gap may be too wide as well as too narrow, and the levels' depths err with it."]}, "run_times": {"this_property": ["Our DFT code, r²SCAN single point (28 atoms, 45 k-points): 21 s on 4 vCPUs (AMD EPYC).", "Our DFT code, HSE06 single point with band energies (28 atoms, 36 k-points, bands at 2 k-points): 3.3 min on 16 vCPUs (Intel Xeon).", "Our DFT code, r²SCAN single point with band energies (28 atoms, 96 k-points, bands at 4 k-points): 22 s on 4 vCPUs (Intel Xeon).", "Our DFT code, r²SCAN DFPT Γ-point phonons, permittivity and Born charges with their ground state (28 atoms, 45 k-points): 39 min on 4 vCPUs (AMD EPYC 9R45).", "pydefect, finite-size charge corrections, 105 runs: 2 to 4 s each on 4 vCPUs, summing to 4.4 min.", "Its runs, timed or not, include those on the perfect crystal, and the semilocal search for the defect's structures."]}}